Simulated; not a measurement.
{"formula": "Ca2SiO3Cl2", "space_group": "I4/m", "property": "electronic permittivity and Born charges", "method": {"name": "HSE06 perturbation theory, with the ions held, on the structure from r²SCAN", "program": "dft", "known_error": "In our tests of HSE06 on 19 crystals without moments, the electronic permittivity was typically 2% from the measured one, and at worst 35% too low."}, "notes": ["The indices and the reflectance, at normal incidence, hold well below the gap and above the vibrations, and the polarisability is by Clausius and Mossotti's relation. A single permittivity is a mean over directions, and the single index and the reflectance follow from the mean electronic permittivity. The principal indices are listed lowest first, and the birefringence is their spread.", "Tensors have x along a and y in the plane of a and b, and a Born tensor is that of the atom at its site's listed position, with a row for each direction of the field. An element's sites are numbered in the structure's order.", "The structure's stability wasn't tested in HSE06.", "The remaining notes are on the crystal's structure and ground state.", "A measured crystal that otherwise matches it is reported with a distortion to a lower symmetry, which the calculated one lacks.", "The gap in r²SCAN is typically 20 to 30% too narrow, by our tests."], "structure": {"cell": {"a": 10.701, "c": 9.355}, "sites": [["Ca", "16i", 0.0805, 0.2522, 0.2349], ["Si", "8h", 0.312, 0.3969, 0], ["O", "8h", 0.3274, 0.5502, 0], ["O", "16i", 0.1369, 0.7501, 0.3491], ["Cl", "4d", 0, 0.5, 0.25], ["Cl", "4e", 0, 0, 0.2126], ["Cl", "8h", 0.0803, 0.7423, 0]], "relaxed_in": "r²SCAN", "starting_structure": "a measured one from the Crystallography Open Database"}, "values": {"electronic_permittivity": 2.87, "refractive_index": 1.69, "principal_refractive_indices": [1.685, 1.699, 1.699], "birefringence": 0.014, "reflectance_below_the_gap": 0.066, "electronic_polarisability_Å3_per_formula_unit": 12.3, "electronic_permittivity_tensor": [[2.89, 0, 0], [0, 2.89, 0], [0, 0, 2.84]], "born_charges_e": [{"site": "Ca", "mean": 2.47, "tensor": [[2.51, 0.1, 0.02], [0.1, 2.58, -0.1], [0.02, -0.14, 2.32]]}, {"site": "Si", "mean": 3.26, "tensor": [[3.05, 0.04, 0], [0.08, 3.35, 0], [0, 0, 3.37]]}, {"site": "O1", "mean": -1.96, "tensor": [[-1.36, -0.4, 0], [-0.44, -2.89, 0], [0, 0, -1.62]]}, {"site": "O2", "mean": -1.92, "tensor": [[-1.77, 0.17, 0.14], [0.17, -1.89, -0.37], [0.12, -0.28, -2.1]]}, {"site": "Cl1", "mean": -1.19, "tensor": [[-1.46, 0.01, 0], [-0.01, -1.46, 0], [0, 0, -0.65]]}, {"site": "Cl2", "mean": -1.16, "tensor": [[-1.37, 0, 0], [0, -1.37, 0], [0, 0, -0.72]]}, {"site": "Cl3", "mean": -1.22, "tensor": [[-1.26, 0, 0], [0.02, -0.92, 0], [0, 0, -1.48]]}]}, "ground_state": {"method": "r²SCAN", "program": "dft", "energy_above_hull_meV_per_atom": 0, "magnetic_order": "none"}, "notes_on_the_results": {"notes": ["The remaining notes are on the crystal's structure and ground state.", "The crystal's relaxation began in space group I4 with 32 atoms in the primitive cell, and ended within 0.03 Å of the higher symmetry of space group I4/m."]}, "run_times": {"this_property": ["HSE06 single point (32 atoms, 4 k-points): 15 s on 16 vCPUs (AMD EPYC).", "HSE06 DFPT permittivity and Born charges with their ground state (32 atoms, 4 k-points, further k-points of its own for the field's response): 45 s on 16 vCPUs (AMD EPYC).", "Together these used 16 vCPU-minutes."]}}